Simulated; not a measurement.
{"formula": "Lu2CoAl3", "space_group": "P6_3/mmc", "property": "electron–phonon coupling and superconductivity", "method": {"name": "An attempt at harmonic phonons and their coupling to the electrons by linear response in r²SCAN, without spin–orbit coupling, and then at the isotropic Eliashberg equations, with an assumed μ* of 0.13, the conventional value (arXiv:cond-mat/9604124), which we take at the phonons' root mean square energy", "program": "dft", "known_error": "In our tests on 39 superconductors it gave 0.3 to 5.5 times the measured transition temperature, and typically 1.3 times, on 20 its λ was typically 1.5 times the value inferred from experiment, and a few metals that hardly superconduct, or don't, got transitions of up to 12 K."}, "notes": ["The remaining notes are on the crystal's structure and ground state.", "r²SCAN can give a metal moments that are too large, or that the real one lacks, and can choose the wrong order."], "caution": "Some of these results are doubtful; see the notes after them.", "structure": {"cell": {"a": 5.376, "c": 8.494}, "sites": [["Lu", "4f", "1/3", "2/3", 0.0576], ["Co", "2a", 0, 0, 0], ["Al", "6h", 0.8361, 0.6722, 0.25]], "relaxed_in": "r²SCAN", "starting_structure": "a calculated one from the Materials Project"}, "values": {"electron_phonon_coupling_lambda": null, "superconducting_temperature_K": null}, "ground_state": {"method": "r²SCAN", "program": "dft", "energy_above_hull_meV_per_atom": 0, "magnetic_order": "antiferromagnetic"}, "notes_on_the_results": {"notes": ["No value is given. The ground state has moments, which a run in PBEsol didn't keep, and this calculation is of the crystal without them.", "The run's numbers follow all the same. They may be far off.", "The DFT code relaxed the crystal again in r²SCAN, where its volume is 0.9% smaller. Linear response gave its harmonic phonons and their coupling to the electrons, on a mesh that stands for a supercell 16 Å wide. The electrons' smearing of 0.4 eV, with which the phonons were calculated, can hide a weak charge-density wave. For the sums over the Fermi surface, the phonons and their coupling were interpolated onto a much denser mesh.", "Coupling: λ = 0.22, with 0.47 states per eV per atom at r²SCAN's Fermi level. The phonons that couple have a logarithmic mean of 18.3 meV and a root mean square of 24.2 meV, so λ⟨ω²⟩ = 127 meV². That product goes inversely as the mass of the atoms that move, so it weighs light atoms most, and compares the strength of scattering only between crystals of like masses. The highest phonon is 53.5 meV.", "Phonons under 15.5 meV give half of λ. By wavevector, the 46% of the zone that couples most strongly gives half. The three lowest of the 36 branches give 8%. By the atoms that move, Lu gives 0.10, Co gives 0.04 and Al gives 0.08.", "Transition: the isotropic Eliashberg equations give none down to 0.1 K with an assumed repulsion of μ* = 0.13, or even 0.10.", "The coupling makes the electrons 1 + λ = 1.22 times as heavy, and with that their heat capacity over the temperature is γ = 8.17 mJ/(mol K²) per formula unit. The bands alone give a plasma energy of E = 2.4 eV and a Fermi speed of v = 0.29 × 10⁶ m/s, in the mean over directions. With no isotropic transition, no gap, penetration depth or coherence length is given.", "With an eighth of the points on the mesh for the Fermi surface, λ comes out within 1%. The density of states on the mesh for the Fermi surface is 5% below the converged one, so λ is probably about as much too low. The figure that is given for the states at the Fermi level is the converged one, and not the mesh's. The phonons' own mesh wasn't refined. At q = (0.5, 0, 0) and q = (0.5, 0, 0.5) in the reciprocal axes of the cell that is given, where a distortion would double the primitive cell, the phonons are merely interpolated, so an instability there could be missed.", "The remaining notes are on the crystal's structure and ground state.", "Learned potentials relaxed some other structures of this formula and put them higher, and DFT didn't calculate them, so one may still be lower.", "A non-collinear magnetic order, of which none was calculated, is likely to be lower.", "In its magnetic order, a distortion strains the crystal by up to 0.2%, which is averaged out in the structure that is given."]}, "run_times": {"this_property": ["r²SCAN single point, 2 runs (12 atoms): 8 s (75 k-points) and 34 s (486 k-points) on 4 vCPUs (Intel Xeon).", "r²SCAN relaxation (12 atoms, 245 k-points, 6 steps): 9 s on 16 vCPUs (Intel Xeon).", "r²SCAN DFPT electron–phonon coupling with its ground state, Boltzmann resistivity and Eliashberg equations (12 atoms, 144 k-points, 18-point q-mesh, 3,888-point fine k- and q-mesh): 16 min on 60 vCPUs (Intel Xeon).", "Together these used 16 vCPU-hours."]}}